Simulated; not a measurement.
{"property": "XPS core-level shifts at a defect", "host": "β-Si₃N₄", "formula": "Si3N4", "space_group": "P6_3/m", "defect": "Ge on a site of Si next to a vacancy of N", "symbol": "Ge_Si–v_N(-3)", "charge": -3, "series": ["Core-level shifts of Ge in β-Si₃N₄", "Core-level shifts of the host's atoms around a guest on a site of Si next to a vacancy of N in β-Si₃N₄"], "method": "Every value is calculated by DFT, and not measured, in the plane-wave PAW program VASP 6.6.1. The cell has 168 sites, on a lattice from r²SCAN in our DFT code, with one mean-value k-point, a cutoff of 410 eV, a finer grid for the density than usual and the PAW files Ge_d_GW, N and Si_GW. The start is the lowest state of this charge in an earlier search of many sites, shapes and spins, in r²SCAN and HSE06. Its relaxation is in the meta-GGA r²SCAN, as a closed shell. That state's bonds, charges and core levels are used to choose at most three atoms, within 5.5 Å of the defect. On that structure, r²SCAN, the screened hybrid HSE06 and the GGA PBEsol give each one's binding energy as the difference of two total energies (ΔSCF), without and with a whole core hole. Its electron leaves the cell, the valence electrons relax, and the atoms and the other core electrons are held. The hole has no spin, and there is no spin–orbit coupling. Such an energy holds a constant of the PAW file, so only its shift is given, from a reference in the same supercell. Our own code aligns each cell with the perfect one by its far atoms' core levels, and takes out the potential of a charged defect's images, as Kumagai and Oba's point charges (Phys. Rev. B 89, 195205) in the crystal's calculated static permittivity. Bader charges are from critic2, with the smooth valence density summed in the whole density's basins, so they can differ from all-electron ones. The warm-ups start from neutral atoms' density, which in a charged cell draws a harmless warning from VASP's mixer (BRMIX).", "definitions": "A positive shift is to a higher binding energy. It's that between two peaks of one sample, with one Fermi level, in the limit of few defects. A defect that moves the Fermi level also moves all the peaks together, which isn't counted. A charged defect's own potential is counted, with no screening by free carriers or by a nearby defect of the other sign. The initial-state part is from the Kohn–Sham core level in the ground state, and the screening part is the rest, which is negative where the electrons screen the hole better than at the reference. The final state is the one that an SCF with a closed shell reached, and there are no satellites, widths or intensities. Few atoms lie beside a dilute defect, so a shift doesn't show that its peak could be seen. A small v is a vacancy.", "lab_check": "This method missed its lab check, whose mark was a mean miss of 25%. On 36 shifts of a host's atom with one or two known bonds changed, r²SCAN's mean miss was 0.63 eV, or 56% of the measured shifts' mean size (59% in HSE06 and 52% in PBEsol). Of the 34 that were measured at 0.3 eV or more, it gave 33 the right sign and 1 almost no shift, but it gave the smaller shift of Si–H in silicon the wrong sign. All are lines of O, C, Si, Ge or As, so no metal's line was checked, and none was measured at a lone defect in a bulk crystal. They are of the same bond at a surface, at an interface or in a film, where its strain, screening and charge differ. Our shift was too large in 13 of the 14 where our defect was charged (mostly O–H), and too small in 15 of the 22 where it was neutral. On 6 shifts between two forms of a guest, mostly in heavily doped or implanted samples, r²SCAN's mean miss was 2.55 eV (89%), with every sign right. Most of that miss is from two shifts in SiO₂ between forms of opposite charge, which it made about 2.5 times too large.", "known_error": "In our tests in r²SCAN, a cell about twice as large moved 35 shifts at 16 charged defects by a mean 0.02 eV (1.5% of their mean size) and at most 0.08, and 12 shifts at 6 neutral ones by a mean 0.04 eV (6%) and at most 0.15, at a deep defect in silicon. A cutoff of 600 eV with harder PAW files for the light elements moved 20 shifts by a mean 0.01 eV (0.7%). Like atoms' core levels in the perfect cells differ by up to 0.04 eV, and mostly by under 0.01, so a shift of under 0.1 eV means little. Searching 61 defects again, with three times the random moves, found a lower state at 7 of their 183 stable charges (4%).", "notes": ["In our tests on a few gas molecules, the frozen core of this PAW file for Si made Si 2p shifts about 10% larger than all-electron ΔSCF's in PySCF with bonds to F or Cl, and about 20% with bonds to O."], "lines": [{"line": "Ge 2p", "atom": "Ge1", "which": "the defect's own Ge", "neighbours_in_r²SCAN": "2 N at 2.23 to 2.24 Å and 2 Si at 2.36 Å", "Bader_charge_in_r²SCAN_e": 0.53, "against": "the line of Ge_Si(0) in the same crystal", "shift_eV": {"r²SCAN": -4.25, "HSE06": -4.19, "PBEsol": -4.01}, "agreement_between_methods": "The three methods agree on the sign. They span 0.24 eV, or 6% of their mean size.", "parts_in_r²SCAN_eV": {"initial_state": -3.66, "screening": -0.59}, "alignment_and_images_included_in_r²SCAN_eV": -1.31, "reference_sites_in_r²SCAN": [{"neighbours": "4 N at 1.82 Å", "Bader_charge_e": 2.19}]}, {"line": "Si 2p", "atom": "Si3", "which": "the Si whose bonds the defect changes most, or one of several such, which is on or near a site of its own, 1.7 Å from the nearest part of the defect", "neighbours_in_r²SCAN": "3 N at 1.76 to 1.81 Å and 1 Ge at 2.36 Å", "Bader_charge_in_r²SCAN_e": 2.02, "against": "the line of Si in the perfect crystal", "shift_eV": {"r²SCAN": -3.06, "HSE06": -3.03, "PBEsol": -2.89}, "agreement_between_methods": "The three methods agree on the sign. They span 0.17 eV, or 6% of their mean size.", "parts_in_r²SCAN_eV": {"initial_state": -2.49, "screening": -0.57}, "alignment_and_images_included_in_r²SCAN_eV": -1.29, "reference_sites_in_r²SCAN": [{"neighbours": "4 N at 1.73 to 1.74 Å", "Bader_charge_e": 3.11}]}, {"line": "N 1s", "atom": "N6", "which": "the N whose bonds the defect changes most, or one of several such, which is on or near a site of its own, 1.9 Å from the nearest part of the defect", "neighbours_in_r²SCAN": "2 Si at 1.66 Å and 1 Ge at 2.24 Å", "Bader_charge_in_r²SCAN_e": -2.17, "against": "the line of N on the same kind of site in the perfect crystal", "shift_eV": {"r²SCAN": -3.35, "HSE06": -3.37, "PBEsol": -3.2}, "shift_from_the_mean_line_of_all_its_sites_eV": {"r²SCAN": -3.25, "HSE06": -3.27, "PBEsol": -3.1}, "agreement_between_methods": "The three methods agree on the sign. They span 0.17 eV, or 5% of their mean size.", "parts_in_r²SCAN_eV": {"initial_state": -2.84, "screening": -0.51}, "alignment_and_images_included_in_r²SCAN_eV": -1.29, "reference_sites_in_r²SCAN": [{"is_this_atom's": true, "share": 0.75, "neighbours": "3 Si at 1.73 to 1.74 Å", "Bader_charge_e": -2.33, "shift_from_the_mean_eV": 0.1}, {"share": 0.25, "neighbours": "3 Si at 1.73 Å", "Bader_charge_e": -2.33, "shift_from_the_mean_eV": -0.3}]}], "structure_in_r²SCAN": {"shape": "One Ge lies between the sites, with 2 N at 2.23 to 2.24 Å and 2 Si at 2.36 Å. A 3-fold site of N is empty, 1.24 Å from the Ge. A 4-fold site of Si is empty, 1.41 Å from the Ge. The two empty sites are 1.73 Å apart. The empty site of N is of kind 1 of 2, which has 3 Si at 1.73 to 1.74 Å in the perfect crystal.", "largest_force_eV_per_Å": 0.02, "triplet_above_the_closed_shell_at_this_structure_and_k_point_eV": 2.12, "nearest_and_most_shifted_atoms": {"columns": "atom, x, y and z (Å from the defect's middle), Bader charge (e), and initial-state shift (eV; Ge 2p, N 1s and Si 2p) from its own site in the perfect crystal, or for one of the defect's own atoms from its reference", "rows": ["Ge1 -0.464 0.484 -0.001 +0.53 -3.66", "Si2 -1.186 -1.189 1.501 +2.02 -2.49", "Si3 -1.185 -1.189 -1.503 +2.02 -2.49", "N4 2.355 -0.839 -0.007 -2.23 -3.50", "N5 0.927 1.287 1.553 -2.17 -2.83", "N6 0.931 1.286 -1.558 -2.17 -2.84", "N7 -1.467 -2.958 1.493 -2.33 -1.30", "N8 -1.467 -2.957 -1.494 -2.33 -1.30", "N9 -2.902 -0.627 1.479 -2.33 -1.41", "N10 -2.901 -0.626 -1.481 -2.33 -1.41", "Si11 0.935 0.295 2.885 +3.11 -1.94", "Si12 0.939 0.293 -2.890 +3.11 -1.95", "Si13 3.817 -0.121 -0.006 +3.09 -2.08", "Si14 2.128 -2.444 -0.002 +3.09 -2.18", "N15 -0.057 3.461 0.002 -2.33 -1.39", "N16 -0.446 -0.760 3.036 -2.35 -1.76"]}, "references": {"Ge_Si(0)": "One Ge lies on a 4-fold site of Si, with 4 N at 1.82 Å."}, "primitive_cell_Å": ["0.0000 0.0000 -2.9061", "3.8027 -6.5865 0.0000", "-7.6055 0.0000 0.0000"], "supercell_matrix": [[0, 2, 1], [0, 1, -1], [-4, -1, 0]], "nearest_image_Å": 13.2}, "run_times": ["r²SCAN relaxation in VASP, with core levels and a triplet's single point, 2 runs (167 to 168 atoms): 635 to 769 s each on 16 vCPUs (AMD EPYC).", "r²SCAN relaxation of the perfect cell in VASP, with core levels (168 atoms): 312 s on 16 vCPUs (AMD EPYC).", "r²SCAN single point in VASP, and its Bader charges in critic2, 3 runs (167 to 168 atoms): 403 to 428 s each on 16 vCPUs (AMD EPYC).", "r²SCAN single points without a core hole and with each, in VASP, from a semilocal warm-up, 4 runs (167 to 168 atoms): 261 to 1,216 s each on 16 vCPUs (AMD EPYC, Intel Xeon).", "HSE06 single point without a core hole, in VASP, from a semilocal warm-up, 3 runs (167 to 168 atoms): 697 to 939 s each on 16 vCPUs (AMD EPYC, Intel Xeon).", "HSE06 single point with a core hole, in VASP, from a semilocal warm-up, 7 runs (167 to 168 atoms): 630 to 1,282 s each on 16 vCPUs (AMD EPYC, Intel Xeon).", "PBEsol single points without a core hole and with each, in VASP, from a semilocal warm-up, 4 runs (167 to 168 atoms): 326 to 509 s each on 16 vCPUs (AMD EPYC).", "PBEsol single point without a core hole, in VASP, from a semilocal warm-up (168 atoms): 283 s on 16 vCPUs (AMD EPYC)."]}